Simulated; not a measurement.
{"material": "amorphous Sn₃₉Hf₂₁In₂₀Mg₂₀ oxide", "family": "amorphous oxide semiconductors", "design": {"base": "Sn", "second": "Mg", "second_percent": 20, "third": "In", "third_percent": 20, "fourth": "Hf", "fourth_percent": 21}, "nominal_atomic_percent": {"Hf": 7.78, "In": 7.41, "Mg": 7.41, "O": 62.96, "Sn": 14.44}, "method": "One cell of this glass, which learned potentials quenched from the melt and DFT then relaxed. One cell's values scatter about the glass's. Springs kept the hot anions from pairing. So fast a quench leaves more disorder than a real glass has, and the composition may really crystallise or unmix. VASP then calculated the cells in r²SCAN+rVV10 at one k-point, without spin. A cell counts as relaxed if no force is over 0.15 eV/Å. A learned potential proposes how the ions follow a strain or a field, and directions in which it slides are pinned. That can leave one cell's modulus a fifth too high. The moduli are Voigt's averages, an upper bound. Neighbours are counted within 1.32 times the cation's usual distance to its three nearest anions, and their means are over the cations. The mean bond length averages each kind of bond's median. The formation energy is from the elements' crystals and molecules, whose runs had their own cutoff and k-meshes, with no correction. The electrons' responses are plain r²SCAN's. The spectrum is of independent electrons on a finer mesh, with the empty bands raised by HSE06's shift. Tauc's line is fitted where α is 30,000 to 200,000 per cm, and no gap is given where it ends well below the cells' lowest transitions. The index is at 633 nm, from ε∞ in a finite field, with that spectrum's dispersion.", "check_against_measurements": {"summary": "Against measurements on dense films and bulk glasses of oxides and oxynitrides, this method's mean error, and its root-mean-square error in a change, were: density 1% low and 5% (45 cases); Young's modulus 18% low and 21% (29 cases); index 1% high and 3% (34 cases); dielectric constant κ 3% low and 37% (76 cases); Tauc gap 13% low and 23% (31 cases, and 1 with no value). Over amorphous materials of all sorts, they were 1% high and 2% for 50 bond lengths, and 1% high and 13% for 53 coordination numbers. No formation energy or thermal conductivity was compared.", "properties": {"density": {"bar": "met", "least_change_taken_as_resolved": "12%"}, "Young's modulus": {"bar": "missed, with an error in a change of 21% (23% among films), against a bar of 11% and 64% for predicting no change", "least_change_taken_as_resolved": "26%"}, "refractive index": {"bar": "missed, with an error in a change of 4.1% among films, against a bar of 3.5% and 19% for predicting no change", "least_change_taken_as_resolved": "7%"}, "dielectric constant κ": {"bar": "missed, with an error in a change of 37% (45% among films), against a bar of 15% and 90% for predicting no change", "least_change_taken_as_resolved": "57%"}, "mean bond length": {"bar": "missed, with an error in a change of 2.7% among films, against a bar of 2% and 22% for predicting no change", "least_change_taken_as_resolved": "4%"}, "mean coordination number": {"bar": "missed, with an error in a change of 13% (15% among films), against a bar of 10% and 69% for predicting no change", "least_change_taken_as_resolved": "17%"}}}, "atoms_in_the_cell": {"Hf": 8, "In": 8, "Mg": 7, "O": 63, "Sn": 14}, "density_g_per_cm3": 7.005, "youngs_modulus_gpa": 128.563, "mean_coordination": 5.838, "mean_bond_length_angstrom": 2.1, "formation_energy_ev_per_atom": -2.398, "bulk_modulus_gpa": 120.184, "shear_modulus_gpa": 48.635, "failures": [], "structure_from_the_learned_potential": {"cubic_cell_side_angstrom": 10.74, "positions_angstrom": {"Hf": [[0.8, 0.666, 4.364], [3.235, 7.294, 5.294], [1.956, 6.233, 0.026], [4.654, 8.044, 0.888], [5.035, 2.405, 7.614], [5.566, 4.667, 5.232], [7.219, 9.935, 9.07], [2.936, 4.809, 7.529]], "In": [[6.528, 1.99, 3.278], [7.494, 9.558, 1.59], [9.443, 9.231, 6.868], [8.25, 2.196, 7.7], [4.768, 7.415, 8.417], [3.28, 10.685, 10.362], [0.883, 5.796, 3.297], [9.22, 1.481, 1.279]], "Mg": [[3.063, 3.123, 4.307], [1.885, 8.343, 8.747], [3.371, 3.033, 10.019], [7.703, 6.791, 6.928], [0.012, 0.496, 9.145], [0.088, 3.988, 9.752], [4.43, 5.072, 2.317]], "O": [[6.884, 6.226, 5.26], [4.236, 0.677, 6.778], [2.461, 1.519, 3.056], [5.665, 9.242, 7.938], [5.09, 6.513, 10.419], [8.141, 8.219, 8.38], [9.543, 2.537, 6.069], [2.915, 8.542, 7.025], [3.952, 3.612, 6.101], [10.182, 10.009, 5.101], [7.545, 2.977, 1.411], [1.979, 4.216, 0.026], [2.689, 6.385, 8.93], [9.548, 7.411, 5.655], [0.783, 0.594, 6.617], [6.296, 9.074, 10.692], [10.688, 7.344, 2.2], [5.26, 1.099, 1.771], [0.817, 4.525, 7.842], [8.32, 8.264, 3.118], [0.31, 9.958, 2.803], [5.438, 0.521, 4.391], [6.476, 3.295, 6.518], [10.701, 5.874, 10.35], [4.879, 8.579, 5.074], [7.585, 0.665, 10.577], [10.646, 4.989, 5.064], [9.039, 10.72, 8.251], [5.699, 8.811, 2.565], [2.563, 2.687, 8.055], [6.863, 3.042, 9.181], [2.148, 4.222, 2.822], [4.973, 3.493, 3.626], [1.394, 2.564, 5.176], [1.428, 7.587, 4.321], [10.465, 2.972, 0.65], [9.689, 4.801, 2.673], [10.472, 2.066, 3.17], [1.327, 8.191, 10.61], [9.105, 5.71, 7.907], [7.411, 9.06, 5.684], [2.427, 1.663, 0.302], [3.771, 8.706, 9.883], [4.153, 5.922, 4.161], [10.531, 0.143, 0.288], [10.231, 2.369, 8.664], [1.934, 6.032, 6.237], [5.123, 3.838, 0.516], [0.083, 7.86, 8.012], [3.248, 6.618, 1.534], [6.459, 6.138, 8.23], [7.589, 3.714, 3.972], [4.502, 4.12, 8.72], [3.383, 9.682, 1.551], [8.016, 0.52, 2.671], [1.844, 10.414, 8.8], [9.027, 8.529, 0.19], [7.908, 5.561, 10.723], [6.66, 0.799, 7.532], [4.701, 1.415, 9.577], [4.364, 6.147, 6.693], [6.33, 6.072, 2.499], [2.576, 10.356, 4.725]], "Sn": [[6.144, 4.948, 9.75], [5.784, 10.15, 6.117], [0.07, 9.061, 1.028], [7.856, 4.935, 1.95], [0.722, 2.622, 7.048], [9.186, 6.922, 9.6], [3.942, 0.068, 3.075], [6.127, 2.048, 0.174], [6.589, 7.784, 4.083], [1.44, 2.752, 1.607], [9.559, 3.522, 4.312], [10.221, 8.385, 3.937], [10.738, 6.15, 6.785], [2.54, 10.466, 6.86]]}}, "structure_relaxed_by_dft": {"cubic_cell_side_angstrom": 10.713, "positions_angstrom": {"Hf": [[0.812, 0.649, 4.343], [3.223, 7.298, 5.271], [1.969, 6.223, 0.008], [4.642, 8.016, 0.902], [5.016, 2.385, 7.602], [5.542, 4.68, 5.234], [7.225, 9.896, 9.065], [2.925, 4.785, 7.5]], "In": [[6.513, 2.0, 3.295], [7.454, 9.578, 1.598], [9.437, 9.215, 6.85], [8.222, 2.234, 7.668], [4.753, 7.396, 8.384], [3.255, 10.642, 10.336], [0.925, 5.786, 3.276], [9.193, 1.497, 1.275]], "Mg": [[3.077, 3.084, 4.294], [1.872, 8.317, 8.716], [3.356, 3.018, 9.996], [7.696, 6.756, 6.914], [0.003, 0.505, 9.139], [0.093, 3.976, 9.719], [4.385, 5.039, 2.311]], "O": [[6.869, 6.227, 5.245], [4.223, 0.664, 6.776], [2.472, 1.481, 3.043], [5.669, 9.22, 7.932], [5.022, 6.468, 10.398], [8.126, 8.186, 8.346], [9.519, 2.529, 6.031], [2.926, 8.509, 7.02], [3.943, 3.59, 6.081], [10.148, 9.983, 5.074], [7.518, 2.991, 1.417], [1.981, 4.21, 0.026], [2.679, 6.372, 8.877], [9.515, 7.379, 5.627], [0.766, 0.574, 6.584], [6.279, 9.02, 10.679], [10.65, 7.317, 2.185], [5.255, 1.074, 1.78], [0.824, 4.506, 7.807], [8.286, 8.252, 3.087], [0.323, 9.935, 2.793], [5.429, 0.542, 4.41], [6.469, 3.299, 6.512], [10.684, 5.862, 10.305], [4.877, 8.566, 5.084], [7.558, 0.651, 10.577], [10.636, 4.976, 5.038], [9.019, 10.685, 8.253], [5.635, 8.854, 2.589], [2.56, 2.667, 8.035], [6.842, 3.034, 9.175], [2.168, 4.195, 2.811], [4.966, 3.495, 3.618], [1.412, 2.534, 5.158], [1.425, 7.586, 4.297], [10.448, 2.968, 0.634], [9.678, 4.8, 2.644], [10.466, 2.06, 3.149], [1.328, 8.174, 10.58], [9.093, 5.669, 7.886], [7.409, 9.067, 5.647], [2.402, 1.648, 0.283], [3.755, 8.665, 9.872], [4.13, 5.913, 4.143], [10.499, 0.152, 0.298], [10.192, 2.368, 8.634], [1.936, 6.021, 6.206], [5.085, 3.819, 0.528], [0.093, 7.841, 7.969], [3.208, 6.607, 1.56], [6.447, 6.119, 8.216], [7.576, 3.749, 3.966], [4.484, 4.1, 8.697], [3.347, 9.635, 1.546], [8.005, 0.545, 2.695], [1.823, 10.378, 8.772], [8.989, 8.524, 0.165], [7.879, 5.557, 10.701], [6.652, 0.809, 7.526], [4.685, 1.404, 9.556], [4.367, 6.115, 6.66], [6.292, 6.11, 2.472], [2.582, 10.294, 4.715]], "Sn": [[6.114, 4.932, 9.735], [5.787, 10.138, 6.12], [0.062, 9.039, 1.02], [7.829, 4.952, 1.961], [0.718, 2.602, 7.02], [9.148, 6.892, 9.58], [3.966, 0.015, 3.076], [6.102, 2.042, 0.189], [6.572, 7.79, 4.076], [1.441, 2.726, 1.61], [9.548, 3.522, 4.28], [10.182, 8.358, 3.916], [0.004, 6.133, 6.755], [2.528, 10.432, 6.844]]}}, "run_times": ["melt and quench on the learned potential PET-MAD-S 1.6 (with VASP's single points, to correct its pressure), 6 runs (97 to 100 atoms): 2,759 to 5,559 s each on 16 vCPUs (AMD EPYC, Intel Xeon).", "r²SCAN+rVV10 relaxation in VASP, 6 runs (97 to 100 atoms): 665 to 3,391 s each on 16 vCPUs (AMD EPYC, Intel Xeon).", "r²SCAN response to a field in VASP, 4 runs (97 to 100 atoms): 941 to 1,748 s each on 16 vCPUs (AMD EPYC, Intel Xeon).", "r²SCAN+rVV10 force constants in VASP, 4 runs (97 to 100 atoms): 879 to 1,265 s each on 16 vCPUs (AMD EPYC, Intel Xeon).", "r²SCAN+rVV10 elastic constants in VASP, 6 runs (97 to 100 atoms): 1,313 to 1,767 s each on 16 vCPUs (AMD EPYC).", "HSE06 levels in VASP, 4 runs (97 to 100 atoms): 216 to 403 s each on 16 vCPUs (AMD EPYC).", "r²SCAN optical spectrum in VASP, 4 runs (97 to 100 atoms): 1,403 to 2,082 s each on 16 vCPUs (AMD EPYC, Intel Xeon)."]}